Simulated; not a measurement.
{"property": "energy of a planar fault in a random alloy", "host": "GaN", "host_structure": "wurtzite", "alloy": "Ga(1−x)Sc(x)N at x = 0.167", "fault": "I2 stacking fault on (0 0 0 1)", "series": ["The I2 stacking fault on (0 0 0 1) in wurtzite Ga(1−x)Sc(x)N"], "definition": "The energy is the excess over the same cell before it slips, for each unit of area. It's the mean over six planes, each slipped in turn in its three directions, with no atoms changing places, and so with no segregation. The alloy is taken as random, in the host's structure, and needn't be stable so.", "method": "r²SCAN, with plane waves and PAW, in a leaning periodic cell of 144 atoms with no vacuum, and one fault in its 16 Å. The cell is a special quasirandom one of our own making, with as many guests in each plane, annealed so that their pairs, and the changes in those on slipping, are near a random alloy's. Its volume and c/a and atoms were relaxed. After each slip the atoms and the cell's height relaxed again. The plane waves faded out smoothly about a cutoff of 510 eV, with Gaussian smearing of 0.02 eV, and energies are taken to zero width. It was relaxed on 2×2×1 k-points, and its energy is on 3×3×2. The DFT code's search for lower electronic states ran on each final structure, and included magnetic ones. HSE06 and PBEsol repeated every slip as single points on r²SCAN's structures, at 480 and 480 eV. The structures were scaled by 1.000 for PBEsol, which brings the pure host to that functional's own volume. HSE06 took the coarser mesh, and its energies add r²SCAN's change from that to the finer one. There is no spin–orbit coupling, and no vibration or temperature. r²SCAN took 3 such cells, from different seeds, and the energy is their mean. The other methods took the first alone, and add r²SCAN's change from that to the mean. The details below are the first's.", "known_errors": "The changes from the pure host missed their check against six measured alloys, of Cu, Ag, Ni and Ge. All fell, as measured, but five fell too far, and the median error was 91% (19 mJ/m²). In Cu that can take the energy below zero, where the measured ones stay positive. The one semiconductor was GeSi, whose measured change is within its own error. Real alloys needn't be random. Denser k-meshes moved three metallic alloys' energies by about 2 mJ/m² or less, which is up to a third of a small one. Six pure metals in this short cell were within 3 mJ/m² of their own records, which is 16% for Ag. Dilute cells from different seeds can be alike, and then understate the error.", "fault_energy_mJ_per_m2": {"r2SCAN": 140, "HSE06": 159, "PBEsol": 128}, "agreement": "The methods agree on the sign. They span 31, or 22% of their mean size.", "by_cell_r2SCAN_mJ_per_m2": [138, 138, 145], "by_slip_mJ_per_m2": {"r2SCAN": [133, 132, 127, 130, 154, 140, 142, 142, 141, 135, 135, 132, 145, 130, 143, 142, 132, 145], "HSE06": [152, 151, 146, 149, 172, 159, 160, 161, 160, 154, 154, 151, 163, 150, 162, 161, 151, 163], "PBEsol": [121, 120, 114, 114, 141, 127, 128, 127, 125, 123, 123, 120, 135, 118, 134, 132, 120, 136]}, "standard_deviation_of_single_slips_r2SCAN_mJ_per_m2": 7.1, "at_the_fault_r2SCAN": {"on_the_coarser_mesh_mJ_per_m2": 141, "expansion_along_the_normal_ang": 0.049, "bonds_across_a_plane": {"Ga–N": {"count": 30.0, "mean_ang": 1.96}, "N–Sc": {"count": 6.0, "mean_ang": 2.072}}}, "before_the_slip_r2SCAN": {"a_ang": 3.242, "c_ang": 5.206, "a_over_the_host's": 1.0183, "bonds_in_the_cell": {"Ga–N": {"count": 240.0, "mean_ang": 1.956}, "N–Sc": {"count": 48.0, "mean_ang": 2.073}}, "mean_bader_charges_e": {"Ga": 1.65, "Sc": 1.9, "N": -1.7}, "cell_ang": [[9.725, -5.615, 0.0], [0.0, 11.23, 0.0], [0.0, 0.0, 15.618]], "atoms_ang": ["Ga 1.673 0.966 0.284", "Ga 3.238 3.707 0.357", "Ga 4.876 0.939 0.315", "Ga 6.439 3.743 0.333", "Ga 8.052 0.908 0.316", "Sc -0.057 9.375 0.212", "Sc 1.639 6.516 0.318", "Ga 3.339 -1.850 0.300", "Ga 4.884 6.571 0.341", "Ga 6.494 -1.860 0.342", "Ga 8.045 -4.682 0.336", "Ga -0.021 3.741 0.288", "N 1.715 0.989 2.216", "N 3.245 3.751 2.339", "N 4.891 0.925 2.276", "N 6.455 3.718 2.297", "N 8.065 0.941 2.277", "N -0.104 9.336 2.284", "N 1.633 6.604 2.432", "N 3.389 -1.918 2.250", "N 4.872 6.552 2.305", "N 6.523 -1.872 2.316", "N 8.003 -4.743 2.297", "N -0.014 3.887 2.232", "Ga 3.289 1.853 2.907", "Ga 4.882 4.700 2.906", "Ga 6.470 1.870 2.922", "Ga 8.044 4.650 2.950", "Ga -0.075 7.500 2.917", "Sc 1.660 -0.963 2.869", "Ga 3.314 7.505 2.946", "Ga 4.920 -0.934 2.925", "Ga 6.463 -3.739 2.954", "Ga 8.102 -0.893 2.930", "Sc -0.004 1.911 2.856", "Ga 1.605 4.697 2.918", "N 3.243 1.728 4.851", "N 4.949 4.746 4.858", "N 6.446 1.873 4.883", "N 8.102 4.685 4.934", "N -0.144 7.551 4.855", "N 1.630 -0.965 4.951", "N 3.363 7.554 4.893", "N 4.891 -0.929 4.890", "N 6.518 -3.708 4.963", "N 8.100 -0.912 4.900", "N 0.025 1.863 4.935", "N 1.530 4.615 4.848", "Ga 1.624 0.893 5.549", "Sc 3.250 3.698 5.480", "Ga 4.864 0.911 5.521", "Ga 6.475 3.736 5.512", "Ga 8.057 0.963 5.527", "Ga 0.002 9.359 5.525", "Sc 1.590 6.585 5.433", "Ga 3.285 -1.846 5.541", "Ga 4.894 6.561 5.549", "Ga 6.496 -1.817 5.538", "Ga 8.147 -4.671 5.513", "Ga -0.036 3.728 5.541", "N 1.645 0.918 7.509", "N 3.181 3.703 7.562", "N 4.832 0.949 7.480", "N 6.376 3.676 7.461", "N 8.107 0.986 7.488", "N 0.118 9.284 7.474", "N 1.589 6.524 7.531", "N 3.264 -1.873 7.495", "N 4.760 6.475 7.540", "N 6.492 -1.708 7.513", "N 8.230 -4.650 7.451", "N 0.006 3.760 7.498", "Ga 3.229 1.850 8.152", "Ga 4.801 4.593 8.140", "Ga 6.450 1.839 8.118", "Sc 8.126 4.630 8.086", "Ga 0.015 7.473 8.154", "Ga 1.648 -0.947 8.131", "Ga 3.169 7.495 8.118", "Ga 4.823 -0.883 8.120", "Sc 6.512 -3.716 8.035", "Ga 8.157 -0.864 8.110", "Ga 0.060 1.896 8.123", "Ga 1.608 4.682 8.158", "N 3.213 1.843 10.105", "N 4.859 4.512 10.105", "N 6.483 1.818 10.082", "N 8.123 4.644 10.167", "N -0.012 7.514 10.126", "N 1.573 -0.912 10.107", "N 3.106 7.569 10.068", "N 4.736 -0.866 10.063", "N 6.586 -3.774 10.115", "N 8.248 -0.851 10.051", "N 0.038 1.888 10.091", "N 1.634 4.693 10.122", "Ga 1.615 0.932 10.744", "Ga 3.200 3.684 10.716", "Ga 4.830 0.960 10.734", "Ga 6.512 3.671 10.723", "Ga 8.125 0.958 10.727", "Ga 0.013 9.356 10.780", "Ga 1.583 6.559 10.744", "Ga 3.180 -1.828 10.723", "Sc 4.814 6.524 10.617", "Sc 6.505 -1.782 10.652", "Ga 8.184 -4.709 10.726", "Ga 0.031 3.750 10.734", "N 1.630 0.919 12.717", "N 3.128 3.662 12.659", "N 4.858 0.965 12.698", "N 6.572 3.667 12.665", "N 8.112 0.929 12.687", "N 0.047 9.335 12.770", "N 1.610 6.530 12.729", "N 3.251 -1.845 12.692", "N 4.780 6.575 12.673", "N 6.484 -1.741 12.712", "N 8.220 -4.736 12.671", "N -0.034 3.721 12.707", "Ga 3.230 1.851 13.332", "Sc 4.834 4.629 13.311", "Ga 6.506 1.844 13.331", "Ga 8.119 4.658 13.293", "Ga -0.016 7.450 13.321", "Ga 1.662 -0.927 13.348", "Ga 3.224 7.521 13.319", "Ga 4.862 -0.890 13.335", "Sc 6.504 -3.717 13.289", "Ga 8.111 -0.909 13.342", "Ga 0.028 1.852 13.351", "Ga 1.588 4.630 13.318", "N 3.282 1.878 15.293", "N 4.821 4.687 15.400", "N 6.469 1.879 15.298", "N 7.952 4.745 15.244", "N -0.087 7.399 15.262", "N 1.735 -0.893 15.313", "N 3.324 7.545 15.273", "N 4.915 -0.902 15.297", "N 6.479 -3.710 15.376", "N 8.094 -0.945 15.299", "N -0.018 1.843 15.342", "N 1.626 4.548 15.274"]}, "run_times": ["r²SCAN relaxation of the perfect crystal, in the DFT code (4 atoms): 12 s on 8 vCPUs (AMD EPYC).", "r²SCAN relaxation and single point of the perfect alloy, in the DFT code, 3 runs (144 atoms): 565 to 1,084 s each on 16 vCPUs (AMD EPYC).", "r²SCAN relaxation and single point of the alloy, slipped on one plane, in the DFT code, 54 runs (144 atoms): 389 to 832 s each on 16 vCPUs (AMD EPYC).", "HSE06 single points on r²SCAN's structures, in the DFT code (144 atoms): 275 s on one H100.", "PBEsol search for the perfect crystal's volume, in the DFT code (4 atoms): 4 s on 8 vCPUs (AMD EPYC).", "PBEsol single points on r²SCAN's structures, in the DFT code, 19 runs (144 atoms): 143 to 185 s each on 16 vCPUs (AMD EPYC)."]}